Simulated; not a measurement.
{"formula": "Mg5MoRh6", "space_group": "Immm", "property": "electric field gradients and quadrupole couplings", "method": {"name": "r²SCAN", "program": "dft", "known_error": "In our tests on 74 crystals, 83 quadrupole couplings of various elements lay typically 10% from the measured ones, and within 25% four times in five, though small ones can be far off."}, "notes": ["The gradients are for atoms at rest. Vzz is the tensor's principal value of largest size. A coupling is the size of eQVzz/h, for the isotope's tabulated quadrupole moment Q (Stone, IAEA, INDC(NDS)-0833, 2021). A site's number counts its element's sites in the structure's order."], "caution": "Some of these results are doubtful; see the notes after them.", "values": {"sites": {"Mg1": {"Vzz_1e21_V_per_m2": 0.53, "asymmetry": 0.87, "Vzz_axis": "along a", "isotope": "25Mg", "quadrupole_coupling_size_MHz": 2.53, "highest_NQR_line_MHz": 0.684}, "Mg2": {"Vzz_1e21_V_per_m2": -0.25, "asymmetry": 0.8, "Vzz_axis": "along a", "isotope": "25Mg", "quadrupole_coupling_size_MHz": 1.2, "highest_NQR_line_MHz": 0.327}, "Mg3": {"Vzz_1e21_V_per_m2": -0.04}, "Mo": {"Vzz_1e21_V_per_m2": null}, "Rh1": {"Vzz_1e21_V_per_m2": -4.8, "asymmetry": 0.53}, "Rh2": {"Vzz_1e21_V_per_m2": 6.0, "asymmetry": 0.07}}}, "structure": {"cell": {"a": 4.379, "b": 6.189, "c": 13.061}, "sites": [["Mg", "2a", 0, 0, 0], ["Mg", "4i", 0, 0, 0.3286], ["Mg", "4j", 0.5, 0, 0.1666], ["Mo", "2d", 0.5, 0, 0.5], ["Rh", "4h", 0, 0.239, 0.5], ["Rh", "8l", 0, 0.257, 0.1607]], "relaxed_in": "r²SCAN", "starting_structure": "a guess, made by putting other elements into another crystal's structure, and relaxing or resizing it with learned potentials"}, "ground_state": {"method": "r²SCAN", "program": "dft", "energy_above_hull_meV_per_atom": 0, "magnetic_order": "none"}, "notes_on_the_results": {"notes": ["In 10²¹ V/m², Vzz comes out as +0.15 (asymmetry 0.94) at Mo. That isn't given as a value, since it changes much with the k-points.", "At Mg3, a coarser mesh of k-points changes the gradient by 17%.", "At Rh1 and Rh2, a coarser mesh of k-points may change the gradient by up to a quarter, or by 0.04 × 10²¹ V/m² where it is small.", "At Mg3 the asymmetry comes out as 0.33, with Vzz along a, and 25Mg's coupling and highest NQR line as 0.187 and 0.055 MHz. Only Vzz is given as a value, and it shows only that the gradient is near zero, since in a metal so small a one may be mostly the k-mesh's noise.", "Where the asymmetry is near 1, Vzz's sign and axis say little."]}, "run_times": {"this_property": ["r²SCAN single point with electric field gradients (12 atoms, 1,125 k-points): 18 s on 16 vCPUs (AMD EPYC).", "r²SCAN single point with electric field gradients (12 atoms, 480 k-points): 26 s on 4 vCPUs (AMD EPYC).", "Together these used 6.5 vCPU-minutes."]}}